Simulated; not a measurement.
{"formula": "Co4ZnGe6", "space_group": "I-42m", "property": "orbital make-up of the electronic states", "method": {"name": "r²SCAN, with Löwdin's projections of the states", "program": "our DFT code", "known_error": "In our tests on 61 crystals, our DFT code and VASP agreed within 0.05 eV on a centre and 1 point on a share nine times in ten, but another choice of orbitals often changes a share by 10 to 60% of itself, and typically moves a centre by 0.1 eV, or by 0.3 for an early metal's d and 0.7 for a metal's p."}, "notes": ["Our DFT code projects the states on free atoms' orbitals, made orthogonal by Löwdin's method, and our own script averages over energy, so counts and shares are approximate.", "A shell's centre is the mean energy of the middle 80% of its filled states, over all its element's atoms, and its marks are the means around their 10% and 90% points. Its count includes its share of the bonds, so a formally empty shell has one too.", "In our tests against measurement (in arXiv:1505.05245 and arXiv:2007.11150), r²SCAN put the d states of Zn and Cd 1.6 to 3.2 eV too high.", "Energies are from the Fermi level, and states are counted down to −12 eV, or −17 for Zn 3d, Ge 4s and Ge 4p. A shell may have gaps between its marks, so its centre is a mean and needn't be a level. Weight in a distant band can pull a mark far out, and the centre too.", "Densities of states are of both spins, and are converged to about 5%, except beside narrow peaks and in dips. Those at the Fermi level are averaged over about 0.1 eV, so beside a steep edge they take in its tail.", "The rest of the states lies in shells that aren't named, such as most elements' outer s, or in no orbital, as between the atoms. Most metals' empty p shells aren't projected on, so their neighbours' counts and shares take in part of that weight.", "The remaining notes are on the crystal's structure and ground state.", "r²SCAN puts the magnetic metals Cr, Fe and Co too low in energy beside many of their compounds, so one that has been made can seem unstable, most of all where that element is among its competing phases."], "values": {"filled_shells": {"Co 3d": {"electrons_per_atom": 8.1, "centre_eV": -2.23, "lower_mark_eV": -4.4, "upper_mark_eV": -1.0}, "Zn 3d": {"electrons_per_atom": 10.0, "centre_eV": -7.57, "lower_mark_eV": -7.9, "upper_mark_eV": -7.3}, "Ge 4s": {"electrons_per_atom": 1.5, "centre_eV": -9.1, "lower_mark_eV": -11.9, "upper_mark_eV": -4.1}, "Ge 4p": {"electrons_per_atom": 2.8, "centre_eV": -4.22, "lower_mark_eV": -9.1, "upper_mark_eV": -1.5}}, "states_at_the_fermi_level_per_eV_per_atom": 0.23, "mean_states_per_eV_per_atom_in_ranges_from_the_fermi_level": {"−1.5 to 0 eV": 0.59, "−0.3 to 0 eV": 0.22, "0 to 0.3 eV": 0.33, "0 to 1.5 eV": 0.46}, "shares_at_the_fermi_level_percent": {"Co 3d": 60, "Ge 4p": 28, "Ge 4s": 5, "the rest": 7}, "states_at_the_fermi_level_per_eV_per_atom_of_its_element": {"Co 3d": 0.37, "Zn 3d": 0.004, "Ge 4s": 0.021, "Ge 4p": 0.12}}, "structure": {"cell": {"a": 6.054, "c": 8.632}, "sites": [["Co", "8i", 0.186, 0.186, 0.4232], ["Zn", "2a", 0, 0, 0], ["Ge", "4c", 0, 0.5, 0], ["Ge", "8i", 0.1591, 0.1591, 0.7091]], "relaxed_in": "r²SCAN", "starting_structure": "a guess, made by putting other elements into another crystal's structure, and relaxing or resizing it with learned potentials"}, "ground_state": {"method": "r²SCAN", "program": "our DFT code", "energy_above_hull_meV_per_atom": 52, "magnetic_order": "none"}, "notes_on_the_results": {"notes": ["Within 1.5 eV of the Fermi level the density of states, per eV and atom and averaged over about 0.1 eV, is highest (1.70) at the lower end of that range. Within 1.5 eV of the Fermi level it is lowest (0.21) at −0.10 eV."]}, "run_times": {"this_property": ["Our DFT code, r²SCAN single point with density of states (11 atoms, 8×8×8 k-mesh, 15×15×15 k-mesh for the density of states): 49 s on 16 vCPUs (AMD EPYC)."]}}